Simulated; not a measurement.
{"step": "HCO* → CH* + O*", "face": "NiSi(010)", "about": "Part of a network of reactions for the thermal atomic layer deposition of NiSi on itself. The slab was cut from the crystal at rev-vdW-DF2's lattice (a = 5.156, b = 3.364, c = 5.600 Å), and is 6.7 Å thick, with its lowest 40% of atoms held and Ni and Si outermost. In rev-vdW-DF2 its surface energy is 16% above that of the lowest face that was tried, (111), at chemical potentials midway between those of the film's equilibria with its two neighbouring solids. In rev-vdW-DF2's tests of this slab with Cl, CO and an adatom, a finer k-mesh than the energies' moved an energy of adsorption by up to 0.01 eV (0.9%), a wider cell (where the site was the same) by 0.05 eV (3.9%), and more held layers by 0.03 eV (2.3%), where the percentages are of those energies' mean size. Large adsorbates in the wide cell also shift the top atoms sideways, by up to 0.5 Å, which those tests don't cover. ", "method": "Plane-wave PAW DFT in our DFT code. rev-vdW-DF2 made the structures and vibrations, from starts that learned potentials proposed, and r²SCAN+rVV10, optB88-vdW and RPBE are single points on those structures. optB88-vdW is close kin to rev-vdW-DF2, so their agreement shows little, and RPBE has no dispersion, so it binds large fragments too weakly. A star marks what is adsorbed. Each fragment is alone in its cell on a clean face, where a film that grows is crowded and rough. Energies are electronic, with no zero-point energy unless they say so. The slab is Ni40Si40, with its lowest 32 atoms held, in a cell of 1.16 nm² by 22.5 Å, with a dipole correction. Its k-mesh is 2×2 shifted for structures and 3×3 shifted for energies, which are extrapolated from a Gaussian smearing of 0.2 eV. Each energy had a search for lower electronic states. rev-vdW-DF2's also tested for a magnet, and the other methods have spin only where it found one. Wavenumbers are with the slab held still, so by the reduced mass the stretch of a bond to one of its atoms is too low, by up to about half where that atom is much the lighter. Reactants and products are each at their lowest found, and apart, from runs that aren't among those timed here. Atoms count as bonded within 1.22 times the sum of their covalent radii plus 0.1 Å, and hollows of different stacking aren't told apart.", "search": "The learned potential PET-MAD began 18 scans and 40 guesses with the bonds half made, and refined the lowest, which it also tried at 24 other places. Another learned potential climbed from 32 copies of the lowest tops. DFT tried 4 of the lowest paths, and a lower one may exist. Moves between sites and conformers are taken to be faster than the step. One calculator jumped between all these structures, which is the likely cause of any warning on its trajectory's energy.", "known_errors": ["Against 15 barriers of small molecules on Ru, Rh, Ir and NiAl, derived from measurements (three are those of functionals that match molecular beams, one of them RPBE), the mean absolute error was 0.41 eV (46% of the mean size) in rev-vdW-DF2, 0.50 (55%) in r²SCAN+rVV10, 0.35 (39%) in optB88-vdW and 0.16 (18%) in RPBE. On average rev-vdW-DF2 put the 7 from the gas 0.56 eV (77%) too low, the 5 splittings on the surface 0.29 eV (31%) too low and the 3 recombinations 0.28 eV (22%) too high. In rev-vdW-DF2, 29 differences between them of over 0.2 eV (0.87 on average) were 58% off, and 86% had the right sign. So rev-vdW-DF2 missed our pass mark (0.2 eV and 25%, with differences under 50% off and 85% right in sign). RPBE met it. Trends between faces are barely tested. No measured case had a halogen, a precursor or a large ligand, or was on Mo or a silicide.", "A random 162 steps were searched again on PET-MAD alone, about three times as hard and from another seed. In rev-vdW-DF2 its top was over 0.1 eV lower (about 14% of a typical barrier) in 24, and that much higher in 11. Only 10 of the lower ones were converged saddles that lead to the products, and those were at most 0.5 eV lower.", "As a test of the program alone, VASP made r²SCAN+rVV10 single points on the same structures for 1099 steps of smaller fragments without spin. Its barriers differed from our DFT code's by a mean 0.004 eV (0.6% of their mean size), and by at most 0.03."], "outcome": "The top is a saddle that was converged on DFT's forces, with a negative curvature along its mode. DFT relaxations from its two sides gave the structures before and after it. Those could stop at 0.05 eV/Å, so either may be a shelf and no true minimum.", "top_above_the_reactants_eV": {"rev-vdW-DF2": 1.02, "r²SCAN+rVV10": 1.12, "optB88-vdW": 0.98, "RPBE": 1.01, "range": "0.14 eV, 14% of their mean size (0.14 eV without RPBE)"}, "reaction_energy_eV": {"rev-vdW-DF2": -1.08, "r²SCAN+rVV10": -1.17, "optB88-vdW": -1.15, "RPBE": -1.07, "range": "0.10 eV, 9% of their mean size (0.09 eV without RPBE)", "signs": "agree"}, "rates": {"about": "By transition-state theory, at kT/h over the highest in free energy of the top and the two sides, with no tunnelling, diffusion or count of equivalent paths. Where two fragments meet, a constant is per site, and is to be multiplied by both coverages. The adsorbate's atoms vibrate harmonically on a rigid slab, with imaginary modes and those under 50 cm⁻¹ raised to that, which understates the entropy of what is loosely bound.", "°C": [200, 300, 400], "forward": {"rev-vdW-DF2_zero_point_change_to_the_top_eV": -0.08, "rev-vdW-DF2_prefactor_over_the_top_at_300_°C_per_s": "1.2e+13", "log10_rate_constant_per_s": {"rev-vdW-DF2": [2.9, 4.8, 6.1], "r²SCAN+rVV10": [1.9, 3.9, 5.3], "optB88-vdW": [3.4, 5.2, 6.4], "RPBE": [3.1, 4.9, 6.1], "range": [1.5, 1.3, 1.1], "range_without_RPBE": [1.5, 1.3, 1.1]}}, "backward": {"rev-vdW-DF2_zero_point_change_to_the_top_eV": -0.03, "rev-vdW-DF2_prefactor_over_the_top_at_300_°C_per_s": "1.1e+13", "log10_rate_constant_per_s": {"rev-vdW-DF2": [-9.1, -5.2, -2.5], "r²SCAN+rVV10": [-11.2, -6.9, -3.9], "optB88-vdW": [-9.4, -5.5, -2.7], "RPBE": [-8.9, -5.0, -2.3], "range": [2.3, 1.9, 1.6], "range_without_RPBE": [2.1, 1.7, 1.4]}}}, "in_rev-vdW-DF2": {"apart": {"HCO*": "C to 1 Ni and 1 Si; O to 1 Si", "CH*": "C to 1 Ni and 2 Si", "O*": "O to 2 Si"}, "along_the_path": {"before": {"eV_against_the_top_on_the_structures_mesh": -0.76, "parting_C1–O3_Å": 1.45, "bonded": "C to 1 Ni and 2 Si; O to 1 Si"}, "top": {"eV_against_the_top_on_the_structures_mesh": 0.0, "parting_C1–O3_Å": 2.13, "bonded": "C to 1 Ni and 2 Si; O to 1 Si"}, "after": {"eV_against_the_top_on_the_structures_mesh": -2.09, "parting_C1–O3_Å": 3.08, "bonded": "C to 2 Ni and 2 Si; O to 2 Si"}}, "at_the_top": {"bonds_to_the_slab_Å": {"C1–Si(s)": [1.89, 2.21], "C1–Ni(s)": [1.95], "O3–Si(s)": [1.63]}, "own_bonds_Å": {"C1–H2": 1.1}, "bader_charge_e": -2.1, "bader_charges_e": {"C1": -0.95, "H2": 0.1, "O3": -1.24}, "work_function_eV": {"clean": 5.01, "with_it": 5.03}, "d_band_centre_of_the_bonded_atoms_when_clean_eV": -1.77, "largest_move_of_a_slab_atom_Å": 0.23, "wavenumbers_cm-1": "307i 193 211 425 577 694 726 869 3009", "structure_Å": "C1 0.00 0.00 0.97; H2 0.10 0.05 2.06; O3 -0.87 -1.93 1.17; Si(s) 0.33 -1.99 0.07; Si(s) -1.46 0.72 0.01; Ni(s) 1.68 -0.16 0.00"}}, "run_times": ["a search for a fragment's poses with the learned potential PET-MAD (83 atoms): 200 s on 16 vCPUs (AMD EPYC).", "a search for a step's saddles with the learned potential PET-MAD (83 atoms): 1,078 s on 16 vCPUs (AMD EPYC).", "rev-vdW-DF2 search for a saddle and its ends in our DFT code, with the learned potential PET-MAD choosing the steps, 2 runs (83 atoms): 734 to 792 s each on 16 vCPUs (AMD EPYC).", "rev-vdW-DF2 relaxation of a slab in our DFT code (80 atoms): 40 s on 16 vCPUs (Intel Xeon).", "rev-vdW-DF2 single point on a slab in our DFT code, with a search for lower electronic states, 3 runs (80 to 83 atoms): 25 to 486 s each on 16 vCPUs (AMD EPYC, Intel Xeon).", "r²SCAN+rVV10 single point on a slab in our DFT code, with a search for lower electronic states, 2 runs (80 to 83 atoms): 141 to 243 s each on 16 vCPUs (AMD EPYC, Intel Xeon).", "optB88-vdW single point on a slab in our DFT code, with a search for lower electronic states, 2 runs (80 to 83 atoms): 48 to 118 s each on 16 vCPUs (Intel Xeon).", "RPBE single point on a slab in our DFT code, with a search for lower electronic states, 2 runs (80 to 83 atoms): 28 to 58 s each on 16 vCPUs (AMD EPYC).", "searches for saddles and their ends with a learned potential, and not DFT (83 atoms): 22 s on one shared H100.", "rev-vdW-DF2 force constants of an adsorbate by finite differences in our DFT code (83 atoms): 492 s on 16 vCPUs (Intel Xeon)."]}